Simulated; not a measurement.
{"formula": "TeSO4", "space_group": "Cc", "property": "relaxed structure and formation energy", "method": {"name": "r²SCAN", "program": "our DFT code", "known_error": "On oxides and halides in our tests, it missed measured formation enthalpies by 0.07 eV per atom and volumes by 1% on average. Its competing phases and elements may have used any of our builds. Put on one zero, their energies agreed within 0.13 meV per atom in nine of ten, but about one magnetic run in fifty ended in another state."}, "notes": ["The values with spin–orbit coupling rest on a further run, with no atom moved. All the others leave it out. In our tests on six compounds, our DFT code and VASP differed by 0.01 eV per atom on average in the coupling's effect on the formation energy.", "The hull is built from a list of measured and predicted phases of these elements, in the same method. Most of those were relaxed by a learned potential and then loosely by DFT, which in a few left the potential's cell as it was.", "A label such as O1 counts that element's sites, in the structure's order.", "The gap in r²SCAN is typically 20 to 30% too narrow, by our tests.", "With spin–orbit coupling a gap in r²SCAN is usually too narrow, so it needn't be nearer the real one than the gap without."], "structure": {"cell": {"a": 7.761, "b": 12.311, "c": 4.414, "beta": 120.8}, "sites": [["Te", "4a", 0, 0.1126, 0], ["S", "4a", 0.0228, 0.3736, 0.2621], ["O", "4a", -0.0015, 0.2534, 0.3208], ["O", "4a", 0.2083, 0.368, 0.1815], ["O", "4a", 0.3569, 0.0963, 0.401], ["O", "4a", 0.4788, 0.451, 0.8715]], "relaxed_in": "r²SCAN", "before_relaxation": {"source": "a calculated one from the Alexandria database", "space_group": "Cc", "cell": {"a": 7.959, "b": 12.666, "c": 4.477, "beta": 121.78}, "sites": [["Te", "4a", 0, 0.1107, 0], ["S", "4a", 0.0214, 0.3709, 0.2431], ["O", "4a", 0.0074, 0.2529, 0.3116], ["O", "4a", 0.2075, 0.372, 0.1733], ["O", "4a", 0.3561, 0.1035, 0.3744], ["O", "4a", 0.4858, 0.4498, 0.8803]]}}, "values": {"formation_energy_eV_per_atom": -1.055, "energy_above_hull_meV_per_atom": 90, "cohesive_energy_eV_per_atom": 3.82, "band_gap_eV": 3.34, "gap_is_direct": false, "least_direct_gap_eV": 3.69, "density_g_per_cm3": 4.1, "volume_Å3_per_atom": 15.09, "magnetic_order": "none", "formation_energy_with_spin_orbit_eV_per_atom": -1.045, "band_gap_with_spin_orbit_eV": 3.19, "least_direct_gap_with_spin_orbit_eV": 3.53, "dimensions_of_bonding": 3, "is_polar": true, "nearest_neighbours_Å": {"S–O": 1.49, "Te–O": 1.9}, "neighbours": {"Te": "5 O at 1.90 to 2.41 Å", "S": "3 O (1 at 1.49, 1 at 1.53 and 1 at 1.65 Å)", "O1": "1 S at 1.53 Å and 1 Te at 2.24 Å (S–O–Te 127°)", "O2": "1 S at 1.65 Å and 1 Te at 1.97 Å (S–O–Te 131°)", "O3": "1 S at 1.49 Å and 1 Te at 2.41 Å (S–O–Te 143°)", "O4": "2 Te at 1.90 and 2.05 Å (127° apart)"}, "lowest_mixture_of_other_formulas": [{"formula": "Te2SO7", "space_group": "Pmn2_1", "share_of_atoms": 0.556, "formation_energy_eV_per_atom": -1.214, "structure_is_from": "the Materials Project"}, {"formula": "TeSO5", "space_group": "P-1", "share_of_atoms": 0.389, "formation_energy_eV_per_atom": -1.209, "structure_is_from": "the Materials Project"}, {"formula": "S", "share_of_atoms": 0.056}], "energy_above_that_mixture_meV_per_atom": 90}, "notes_on_the_results": {"notes": ["DFT reaches this structure both by itself and after a learned potential has taken the relaxation's first steps. No distortion of lower symmetry was looked for, except any that an order of spins or orbitals brings, so the crystal may be unstable against one.", "Through its 5 O, Te shares corners with 2 Te (Te–O–Te 127°) and 3 S. Through its 3 O, S shares corners with 3 Te.", "The formation energy is relative to trigonal Te, orthorhombic S₈ and O₂ molecules.", "Another structure of this formula, one built by analogy with a form of TeSeO₄, in space group Ima2, lies 2 meV per atom above the crystal, which counts as a tie, and has nearly the same volume.", "No moments survive from a start with parallel spins.", "The band gap is indirect, from the zone-boundary point k = (0.5, 0.5, −0.5) to a point near k = (0.17, 0.25, 0.33). The least direct gap lies at a point near k = (0, 0.25, 0.39). Here k is in the reciprocal axes of the conventional cell."]}, "run_times": {"relaxation_and_ground_state": ["The learned potential PET-MAD, first guess at the structure, which DFT may not use (12 atoms): 16 s on 4 vCPUs (Intel Xeon).", "Our DFT code, r²SCAN single point, 2 runs (12 atoms): 3 s (192 k-points) and 3 s (48 k-points, spin-polarised) on one H100 GPU.", "Our DFT code, r²SCAN single point (12 atoms, 45 k-points, spin-polarised): 10 s on 16 vCPUs (Intel Xeon).", "Our DFT code, r²SCAN single point (12 atoms, 45 k-points): 10 s on 4 vCPUs (AMD EPYC).", "Our DFT code, r²SCAN relaxation, 2 runs (12 atoms): 15 s (45 k-points, 9 steps) and 23 s (48 k-points, 12 steps) on 16 vCPUs (Intel Xeon).", "Our DFT code, r²SCAN single point with band energies (12 atoms, 54 k-points, bands at 114 k-points): 11 s on 16 vCPUs (AMD EPYC).", "Our DFT code, r²SCAN single point with band energies, 2 runs (12 atoms, 54 k-points): 14 s (bands at 15 k-points) and 18 s (bands at 48 k-points) on 4 vCPUs (AMD EPYC).", "Our DFT code, r²SCAN+SOC single point with band energies, 2 runs (12 atoms, 45 k-points): 8 s (bands at 13 k-points) and 11 s (with a search for the band edges over many further k-points) on 16 vCPUs (AMD EPYC).", "Together these used 25 vCPU-minutes and 6 s of an H100."]}}